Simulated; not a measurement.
{"formula": "WRu5", "space_group": "Amm2", "property": "orbital make-up of the electronic states", "method": {"name": "r²SCAN, with Löwdin's projections of the states", "program": "our DFT code", "known_error": "In our tests on 61 crystals, our DFT code and VASP agreed within 0.05 eV on a centre and 1 point on a share nine times in ten, but another choice of orbitals often changes a share by 10 to 60% of itself, and typically moves a centre by 0.1 eV, or by 0.3 for an early metal's d and 0.7 for a metal's p."}, "notes": ["Our DFT code projects the states on free atoms' orbitals, made orthogonal by Löwdin's method, and our own script averages over energy, so counts and shares are approximate.", "A shell's centre is the mean energy of the middle 80% of its filled states, over all its element's atoms, and its marks are the means around their 10% and 90% points. Its count includes its share of the bonds, so a formally empty shell has one too.", "Energies are from the Fermi level, and states are counted down to −12 eV, or −17 for W 5d. A shell may have gaps between its marks, so its centre is a mean and needn't be a level. Weight in a distant band can pull a mark far out, and the centre too.", "Densities of states are of both spins, and are converged to about 5%, except beside narrow peaks and in dips. Those at the Fermi level are averaged over about 0.1 eV, so beside a steep edge they take in its tail.", "The rest of the states lies in shells that aren't named, such as most elements' outer s, or in no orbital, as between the atoms. Most metals' empty p shells aren't projected on, so their neighbours' counts and shares take in part of that weight.", "These states are calculated without spin–orbit coupling, which would split W 5d."], "caution": "The crystal's structure or ground state is in some doubt; see the notes after the results.", "structure": {"cell": {"a": 4.309, "b": 2.732, "c": 14.162}, "sites": [["W", "2a", 0, 0, 0], ["Ru", "2a", 0, 0, 0.3292], ["Ru", "2a", 0, 0, 0.6663], ["Ru", "2b", 0.5, 0, 0.1109], ["Ru", "2b", 0.5, 0, 0.4428], ["Ru", "2b", 0.5, 0, 0.7775]], "relaxed_in": "r²SCAN", "starting_structure": "a calculated one from the Alexandria database"}, "values": {"filled_shells": {"W 5d": {"electrons_per_atom": 4.8, "centre_eV": -3.01, "lower_mark_eV": -5.6, "upper_mark_eV": -0.7}, "Ru 4d": {"electrons_per_atom": 7.2, "centre_eV": -3.08, "lower_mark_eV": -5.5, "upper_mark_eV": -0.8}}, "states_at_the_fermi_level_per_eV_per_atom": 0.86, "mean_states_per_eV_per_atom_in_ranges_from_the_fermi_level": {"−1.5 to 0 eV": 1.1, "−0.3 to 0 eV": 0.89, "0 to 0.3 eV": 0.81, "0 to 1.5 eV": 0.83}, "shares_at_the_fermi_level_percent": {"Ru 4d": 78, "W 5d": 13, "the rest": 9}, "states_at_the_fermi_level_per_eV_per_atom_of_its_element": {"W 5d": 0.68, "Ru 4d": 0.81}}, "ground_state": {"method": "r²SCAN", "program": "our DFT code", "energy_above_hull_meV_per_atom": 48, "magnetic_order": "none"}, "notes_on_the_results": {"notes": ["Within 1.5 eV of the Fermi level the density of states, per eV and atom and averaged over about 0.1 eV, is highest (1.44) at −1.30 eV. Within 1.5 eV of the Fermi level it is lowest (0.75) at +0.90 eV.", "The remaining notes are on the crystal's structure and ground state.", "Another structure of this formula, one from Alexandria in space group P-62m, lies 29 meV per atom below the crystal."]}, "run_times": {"this_property": ["Our DFT code, r²SCAN single point with density of states (6 atoms, 1,352 k-points, 8,640-point k-mesh for the density of states): 51 s on 16 vCPUs (AMD EPYC)."]}}